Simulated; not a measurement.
{"formula": "V4RuIr5", "space_group": "P4/mmm", "property": "magnetic ground state among collinear orders", "method": {"name": "r²SCAN", "program": "dft", "known_error": "On metals of V to Ni other than oxides and halides in our tests, it told rightly whether a magnet has a net moment or is an antiferromagnet in 82 of 96, made strong magnets' net moments 14% too large on average, and gave moments to 13 of 22 that have no magnetic order. Its competing phases and elements may have used any of our builds. Put on one zero, their energies agreed within 0.13 meV per atom in nine of ten, but about one magnetic run in fifty ended in another state."}, "notes": ["The values leave out spin–orbit coupling."], "structure": {"cell": {"a": 2.714, "c": 18.577}, "sites": [["V", "2g", 0, 0, 0.2036], ["V", "2g", 0, 0, 0.4011], ["Ru", "1a", 0, 0, 0], ["Ir", "1d", 0.5, 0.5, 0.5], ["Ir", "2h", 0.5, 0.5, 0.1022], ["Ir", "2h", 0.5, 0.5, 0.3022]], "relaxed_in": "r²SCAN", "starting_structure": "a calculated one from the Alexandria database"}, "values": {"magnetic_order": "none", "kind_of_order_is_decided_in_this_method": true, "net_moment_μB_per_formula_unit": 0.0}, "ground_state": {"method": "r²SCAN", "program": "dft", "energy_above_hull_meV_per_atom": 92}, "notes_on_the_results": {"notes": ["No lower state came from starting with parallel or opposed spins."]}}